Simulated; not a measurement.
{"formula": "ZnBeS2", "space_group": "Pmc2_1", "property": "band gap under pressure", "method": {"name": "r²SCAN, from cells of slightly less and more volume with the shape and atoms relaxed, at 0 K", "program": "dft", "known_error": "In our tests of r²SCAN on nine mostly stiff crystals without moments, the gap's dE/d ln V was on average 1.0 eV from the measured one and its dE/dP 7 meV per GPa, though a soft crystal's error per GPa can be many times that."}, "notes": ["The remaining notes are on the crystal's structure and ground state.", "The gap in r²SCAN is typically 20 to 30% too narrow, by our tests."], "caution": "Some of these results are doubtful; see the notes after them.", "structure": {"cell": {"a": 3.6, "b": 6.298, "c": 5.957}, "sites": [["Zn", "2a", 0, 0.1714, 0], ["Be", "2b", 0.5, 0.34, 0.4966], ["S", "2a", 0, 0.1832, 0.3898], ["S", "2b", 0.5, 0.3544, 0.8529]], "relaxed_in": "r²SCAN", "starting_structure": "a calculated one from the Alexandria database"}, "values": {"gap_slope_with_pressure_meV_per_GPa": -13.6, "gap_slope_with_log_volume_eV": 1.18, "least_direct_gap_slope_with_log_volume_eV": null, "hydrostatic_bulk_modulus_GPa": 86.7}, "ground_state": {"method": "r²SCAN", "program": "dft", "energy_above_hull_meV_per_atom": 26, "band_gap_eV": 3.7, "magnetic_order": "none"}, "notes_on_the_results": {"notes": ["With 2% less and more volume (steps of 0.02 in ln V), and the shape and atoms relaxed, the pressure changes by +1.80 and −1.66 GPa, which is a bulk modulus of 86.7 GPa. Each 1% of volume changes a by 0.37%, b by 0.32% and c by 0.30%.", "The r²SCAN gap changes by −25 meV when squeezed and by +22 meV when stretched, so dE/d ln V is 1.18 eV and dE/dP is −13.6 meV per GPa.", "The least direct gap changes by +50 meV when squeezed and by −66 meV when stretched. Those make no single slope. The squeezed side alone gives a dE/d ln V of −2.52 eV and the stretched side −3.28, and neither counts as a result."]}, "run_times": {"this_property": ["r²SCAN relaxation in a fixed cell, 6 runs (8 atoms, 300 k-points): from 5 s (2 steps) to 13 s (4 steps) on 16 vCPUs (AMD EPYC), summing to 51 s.", "r²SCAN single point with band energies, 3 runs (8 atoms): from 7 s (60 k-points, bands at 35 k-points) to 9 s (72 k-points, bands at 55 k-points) on 4 vCPUs (AMD EPYC), summing to 24 s.", "Together these used 15 vCPU-minutes."]}}